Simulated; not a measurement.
{"formula": "Na2AgPdBr6", "space_group": "P1", "property": "magnetic ordering temperature, exchange couplings and magnons", "method": {"name": "r²SCAN linear response, with a classical Monte Carlo", "program": "The DFT code and UppASD 6.0.2"}, "notes": ["These values belong to the calculated collinear order, which may well not be the real one, and another order would have others.", "The spins are turned slightly, with all the electrons free to relax, and the energy is mapped on E = −Σ J e·e over pairs of unit vectors, so a positive J favours parallel spins.", "The Curie–Weiss temperature is much rougher than an ordering temperature, and can have the wrong sign where couplings compete.", "A coupling's neighbours are the number of such pairs that an atom of its first site has, on average.", "The remaining notes are on the crystal's structure and ground state.", "Without a U, r²SCAN+rVV10 can turn an insulating oxide or halide with moments into a metal.", "r²SCAN+rVV10 can give a metal moments that are too large, or that the real one lacks, and can choose the wrong order."], "caution": "Some of these results are doubtful; see the notes after them.", "values": {"curie_temperature_K": 154, "mean_field_temperature_K": 197, "curie_weiss_temperature_K": 197, "model_keeps_the_order": true, "magnon_bandwidth_meV": 146, "mean_spins_with_what_they_induce_μB": {"Pd": 1.0}, "chief_couplings": [{"pair": "Pd–Pd", "distance_Å": 7.03, "neighbours": 2, "J_meV": 4.09}, {"pair": "Pd–Pd", "distance_Å": 7.12, "neighbours": 2, "J_meV": 4.57}, {"pair": "Pd–Pd", "distance_Å": 7.3, "neighbours": 2, "J_meV": 5.13}, {"pair": "Pd–Pd", "distance_Å": 7.34, "neighbours": 2, "J_meV": 2.84}, {"pair": "Pd–Pd", "distance_Å": 7.39, "neighbours": 2, "J_meV": 5.36}, {"pair": "Pd–Pd", "distance_Å": 10.21, "neighbours": 2, "J_meV": 3.43}]}, "structure": {"cell": {"a": 7.028, "b": 7.064, "c": 7.304, "alpha": 61.89, "beta": 61.54, "gamma": 60.67}, "sites": [["Na", "1a", 0, 0, 0], ["Na", "1a", 0.4884, 0.4923, 0.5205], ["Ag", "1a", 0.1965, 0.1955, 0.4067], ["Pd", "1a", 0.6926, 0.6928, 0.9159], ["Br", "1a", 0.0425, 0.8222, 0.6777], ["Br", "1a", 0.3383, 0.5707, 0.1598], ["Br", "1a", 0.4474, 0.0485, 0.6705], ["Br", "1a", 0.5705, 0.9217, 0.1637], ["Br", "1a", 0.8216, 0.4512, 0.6778], ["Br", "1a", 0.9259, 0.3349, 0.1695]], "relaxed_in": "r²SCAN+rVV10", "starting_structure": "a calculated one from the Alexandria database"}, "ground_state": {"method": "r²SCAN+rVV10", "program": "dft", "energy_above_hull_meV_per_atom": 35, "magnetic_order": "ferromagnetic", "kind_of_order_is_decided_in_this_method": false}, "repeats": [{"of": "the spins' linear response", "report": ["It gave no result. No other code that we have gives this response for a metal."]}], "notes_on_the_results": {"notes": ["An oxide or a halide without a gap is often a false metal, whose couplings can be far from the real crystal's.", "In this calculation it is a metal.", "All of one atom's couplings add up to: Pd +51.0 meV. The model fades them out between 12 and 24 Å, and each sum is of the faded ones, though the chief couplings are given whole.", "In the model this order is stable against every small turn, so no spiral, canting or other order lies lower.", "Moments this small change their size as they turn, which the model leaves out, so the temperatures may be wrong by a factor of two or more.", "The magnons are from linear spin-wave theory without anisotropy, and the stiffness D of ħω = Dq² is 807 meV Å², the geometric mean of three principal values that run from 660 to 1100. That is an exchange stiffness A of 1.2 pJ/m. But the long waves depend too much on distant couplings for that to be given as a value. The higher magnons would be broadened by the electrons' spin flips. The model holds these small moments at a fixed size, so its magnons may be far off.", "The response is on a k-mesh of 343 points, with a smearing of 0.1 eV.", "A metal's distant couplings converge slowly. In our test on 142 metals of up to 16 atoms, by the force theorem, a k-mesh 1.5 times as fine, with the couplings faded out by 36 Å, changed the mean-field temperature by a median 1%. It changed those stiffnesses and magnon speeds that we would give as values by a median 3%, and one in ten by over 14%, and it reversed the order's stability against small turns in 9 of the metals.", "The remaining notes are on the crystal's structure and ground state.", "The magnetic order is undecided, since the lowest states are too close to rank with confidence."]}, "run_times": {"this_property": ["r²SCAN single point (10 atoms, 60 k-points, spin-polarised, light settings): 18 s on 16 vCPUs (Intel Xeon).", "r²SCAN single point with exchange couplings (10 atoms, 7×7×7 k-mesh, spin-polarised): 5.1 min on 16 vCPUs (Intel Xeon).", "UppASD, classical Heisenberg Monte Carlo temperature scan with the model's ground state and spin waves (1 spin and 109 couplings per cell, supercells of some thousands of spins): 2.4 min on 2 vCPUs (AMD EPYC).", "Together these used 91 vCPU-minutes."]}}